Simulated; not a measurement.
{"formula": "SrSc4Pt5", "space_group": "P4/mmm", "property": "relaxed structure and formation energy", "method": {"name": "r²SCAN", "program": "our DFT code", "known_error": "On alloys and other crystals with few anions or none in our tests, it missed measured formation enthalpies by 0.05 eV per atom and volumes by 1.5% on average. Its competing phases and elements may have used any of our builds. Put on one zero, their energies agreed within 0.13 meV per atom in nine of ten, but about one magnetic run in fifty ended in another state."}, "notes": ["A learned potential took the relaxation's first steps, and DFT finished it. No distortion of lower symmetry was looked for, except any that an order of spins or orbitals brings, so the crystal may be unstable against one.", "The values with spin–orbit coupling rest on a further run, with no atom moved. All the others leave it out. In our tests on six compounds, our DFT code and VASP differed by 0.01 eV per atom on average in the coupling's effect on the formation energy.", "The hull is built from a list of measured and predicted phases of these elements, in the same method. Most of those were relaxed by a learned potential and then loosely by DFT, which in a few left the potential's cell as it was.", "In our tests the cohesive energies of 22 transition metals missed by 0.4 eV per atom on average, and a compound carries its elements' errors in proportion.", "The states at the Fermi level are averaged over about 0.1 eV.", "A label such as Sc1 counts that element's sites, in the structure's order.", "The formation energy is relative to fcc Sr (ferromagnetic in r²SCAN, unlike the real metal; the moments lower that metal by about 8 meV per Sr atom), hcp Sc (ferromagnetic in r²SCAN, unlike the real metal; the moments lower that metal by about 40 meV per Sc atom) and fcc Pt.", "Our list of phases has no other structure of this formula, so none was compared."], "values": {"formation_energy_eV_per_atom": -1.223, "energy_above_hull_meV_per_atom": 13, "cohesive_energy_eV_per_atom": 5.85, "band_gap_eV": 0.0, "states_at_fermi_level_per_eV_per_atom": 0.48, "unenhanced_sommerfeld_coefficient_mJ_per_K2_per_mol_of_atoms": 1.14, "density_g_per_cm3": 10.9, "volume_Å3_per_atom": 18.94, "magnetic_order": "none", "formation_energy_with_spin_orbit_eV_per_atom": -1.19, "band_gap_with_spin_orbit_eV": 0.0, "states_at_fermi_level_with_spin_orbit_per_eV_per_atom": 0.48, "dimensions_of_bonding": 3, "is_polar": false, "nearest_neighbours_Å": {"Sc–Pt": 2.74, "Sr–Pt": 3.28}, "neighbours": {"Sr": "8 Pt at 3.28 Å and 4 Sr at 3.33 Å", "Sc1": "8 Pt (4 at 2.74 and 4 at 2.92 Å) and 5 Sc (1 at 3.25 and 4 at 3.33 Å)", "Sc2": "8 Pt (4 at 2.81 and 4 at 2.85 Å) and 6 Sc (1 at 3.21, 1 at 3.25 and 4 at 3.33 Å)", "Pt1": "8 Sc at 2.85 Å and 6 Pt (2 at 3.13 and 4 at 3.33 Å)", "Pt2": "4 Sc at 2.74 Å, 5 Pt (1 at 3.11 and 4 at 3.33 Å) and 4 Sr at 3.28 Å", "Pt3": "8 Sc (4 at 2.81 and 4 at 2.92 Å) and 6 Pt (1 at 3.11, 1 at 3.13 and 4 at 3.33 Å)"}, "shortest_distances_of_other_pairs_Å": {"Sr–Sc": 3.66}, "lowest_mixture_of_other_formulas": [{"formula": "ScPt", "space_group": "Cmcm", "share_of_atoms": 0.8, "formation_energy_eV_per_atom": -1.32, "structure_is_from": "OQMD"}, {"formula": "SrPt", "space_group": "P6_3/mmc", "share_of_atoms": 0.2, "formation_energy_eV_per_atom": -0.902, "structure_is_by_analogy": true}], "energy_above_that_mixture_meV_per_atom": 13}, "structure": {"cell": {"a": 3.335, "c": 17.026}, "sites": [["Sr", "1a", 0, 0, 0], ["Sc", "2g", 0, 0, 0.2151], ["Sc", "2g", 0, 0, 0.4058], ["Pt", "1d", 0.5, 0.5, 0.5], ["Pt", "2h", 0.5, 0.5, 0.1337], ["Pt", "2h", 0.5, 0.5, 0.3161]], "relaxed_in": "r²SCAN", "before_relaxation": {"source": "a calculated one from the Alexandria database", "space_group": "P4/mmm", "cell": {"a": 3.357, "c": 17.082}, "sites": [["Sr", "1a", 0, 0, 0], ["Sc", "2g", 0, 0, 0.2137], ["Sc", "2g", 0, 0, 0.4057], ["Pt", "1d", 0.5, 0.5, 0.5], ["Pt", "2h", 0.5, 0.5, 0.1327], ["Pt", "2h", 0.5, 0.5, 0.3161]]}}, "notes_on_the_results": {"notes": ["The ScPt in the mixture lies 15 meV per atom below a measured form, which is in space group Pm-3m (COD 1523662).", "The relaxed crystal is itself among the listed phases, one from Alexandria.", "No lower state came from starting with parallel spins."]}, "run_times": {"relaxation_and_ground_state": ["The learned potential PET-MAD, first guess at the structure, which DFT may not use (10 atoms): 11 s on 4 vCPUs (AMD EPYC).", "Our DFT code, r²SCAN single point, 5 runs (10 atoms): from 10 s (162 k-points, light settings) to 20 s (484 k-points) on 4 vCPUs (AMD EPYC), summing to 75 s.", "Our DFT code, r²SCAN relaxation (10 atoms, 256 k-points, 5 steps): 11 s on 16 vCPUs (AMD EPYC).", "Our DFT code, r²SCAN single point with band energies (10 atoms, 288 k-points, bands at 141 k-points): 16 s on 16 vCPUs (AMD EPYC).", "Our DFT code, r²SCAN single point with density of states (10 atoms, 98 k-points, 784-point k-mesh for the density of states): 21 s on 4 vCPUs (AMD EPYC).", "Our DFT code, r²SCAN+SOC single point with density of states (10 atoms, 98 k-points, 784-point k-mesh for the density of states): 23 s on 16 vCPUs (AMD EPYC).", "Together these used 20 vCPU-minutes."]}}